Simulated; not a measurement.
{"formula": "PtI2", "space_group": "P2_1/c", "property": "effective masses", "method": {"name": "r²SCAN+rVV10 without spin–orbit coupling or phonons, as the bare bands' conductivity masses, averaged over each edge's carriers at 300 K", "program": "Our DFT code and BoltzTraP2 26.3.1", "known_error": "In our tests against HSE06 with spin–orbit coupling, r²SCAN's mean masses were 8% off for the electrons of 12 semiconductors and 13% off for the holes of nine, which were mostly too light."}, "notes": ["The layers lie in the bc plane.", "A carrier's mass is the harmonic mean over directions.", "The distance to the next band is the least at one k-point, among the states within 0.1 eV of the edge.", "Spin–orbit coupling on its heavy atoms can change the masses markedly.", "Coordinates of k are in the reciprocal axes of the conventional cell.", "The remaining notes are on the crystal's structure and ground state.", "In our tests on compounds of Rh, Ir, Pd, Pt or Au with oxygen or a halogen, the gap in r²SCAN+rVV10 was typically 30 to 50% narrower than HSE06's, which may itself be too wide.", "With spin–orbit coupling a gap in r²SCAN+rVV10 is usually too narrow, so it needn't be nearer the real one than the gap without."], "caution": "The crystal's structure or ground state is in some doubt; see the notes after the results.", "structure": {"cell": {"a": 6.662, "b": 8.663, "c": 6.909, "beta": 103.15}, "sites": [["Pt", "4e", 0.2382, 0.1272, 0.4974], ["I", "4e", 0.0156, 0.5834, 0.7717], ["I", "4e", 0.4616, 0.1687, 0.2349]], "relaxed_in": "r²SCAN+rVV10", "starting_structure": "a calculated one from the Materials Project"}, "values": {"electron_mass_mₑ": 0.69, "electron_masses_by_direction_mₑ": {"at 4° from [101]": 0.46, "along b": 0.57, "at 6° from [10−1]": 2.7}, "electron_mass_within_layers_mₑ": 0.67, "electron_density_of_states_mass_mₑ": 3.0, "effective_density_of_conduction_states_at_300_K_per_cm3": 1.3e+20, "conduction_bottom_at": "near k = (0.03, 0, −0.49)", "distance_to_the_next_conduction_band_eV": 0.0, "hole_mass_mₑ": 2.1, "hole_masses_by_direction_mₑ": {"at 15° from c": 1.4, "at 15° from the normal to the bc plane": 2.0, "along b": 4.8}, "hole_mass_within_layers_mₑ": 2.2, "hole_density_of_states_mass_mₑ": 4.6, "effective_density_of_valence_states_at_300_K_per_cm3": 2.4e+20, "valence_top_at": "near k = (0.12, 0.04, −0.46)", "distance_to_the_next_valence_band_eV": 0.0}, "ground_state": {"method": "r²SCAN+rVV10", "program": "our DFT code", "energy_above_hull_meV_per_atom": 16, "magnetic_order": "none"}, "notes_on_the_results": {"notes": ["The remaining notes are on the crystal's structure and ground state.", "Only estimates put some other structures of this formula higher, so one may still be lower. They rest partly on a stored DFT result in VASP's r²SCAN, shifted by a fit to the scale of our DFT code's r²SCAN+rVV10, and partly on a structure that a learned potential relaxed, and DFT didn't."]}, "run_times": {"this_property": ["Our DFT code, r²SCAN+rVV10 single point with band energies, 6 runs (12 atoms, 24 k-points): from 17 s (bands at 48 k-points) to 33 s (bands at 320 k-points) on 16 vCPUs (AMD EPYC), summing to 2.6 min.", "Our DFT code, r²SCAN+rVV10 single point with band energies (12 atoms, 24 k-points, bands at 2 k-points): 14 s on 4 vCPUs (AMD EPYC).", "BoltzTraP2, band interpolation and Boltzmann transport (12 atoms, 10 bands, 755 irreducible k-points): 30 s on 4 vCPUs (Intel Xeon).", "Together these used 45 vCPU-minutes."]}}